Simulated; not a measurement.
{"formula": "Rb2Ag2CaBr6", "space_group": "C2/m", "property": "electric field gradients and quadrupole couplings", "method": {"name": "r²SCAN+rVV10", "program": "dft", "known_error": "In our tests on 74 crystals, 83 quadrupole couplings of various elements lay typically 10% from the measured ones, and within 25% four times in five, though small ones can be far off."}, "notes": ["The gradients are for atoms at rest. Vzz is the tensor's principal value of largest size. A coupling is the size of eQVzz/h, for the isotope's tabulated quadrupole moment Q (Stone, IAEA, INDC(NDS)-0833, 2021). A site's number counts its element's sites in the structure's order.", "The remaining notes are on the crystal's structure and ground state.", "r²SCAN+rVV10 puts Cu's and Ag's filled d levels too high, so such a compound's gap is typically 1 to 2 eV too narrow, and can close."], "structure": {"cell": {"a": 14.554, "b": 7.717, "c": 7.579, "beta": 120}, "sites": [["Rb", "4i", 0.2458, 0, 0.6964], ["Ag", "4i", 0.4247, 0, 0.2917], ["Ca", "2a", 0, 0, 0], ["Br", "4i", 0.2218, 0, 0.1202], ["Br", "8j", 0.0577, 0.2526, 0.3148]], "relaxed_in": "r²SCAN+rVV10", "starting_structure": "a calculated one from the Alexandria database"}, "values": {"sites": {"Rb": {"Vzz_1e21_V_per_m2": -1.09, "asymmetry": 0.24, "isotope": "87Rb", "quadrupole_coupling_size_MHz": 3.51, "highest_NQR_line_MHz": 1.77}, "Ag": {"Vzz_1e21_V_per_m2": 12.4, "asymmetry": 0.51}, "Ca": {"Vzz_1e21_V_per_m2": 1.32, "asymmetry": 0.54, "isotope": "43Ca", "quadrupole_coupling_size_MHz": 1.3, "highest_NQR_line_MHz": 0.271}, "Br1": {"Vzz_1e21_V_per_m2": 20.3, "asymmetry": 0.03, "Vzz_axis": "towards a neighbouring Ag", "isotope": "79Br", "quadrupole_coupling_size_MHz": 151, "highest_NQR_line_MHz": 75.7}, "Br2": {"Vzz_1e21_V_per_m2": 13.8, "asymmetry": 0.72, "Vzz_axis": "towards a neighbouring Ag", "isotope": "79Br", "quadrupole_coupling_size_MHz": 103, "highest_NQR_line_MHz": 55.6}}}, "ground_state": {"method": "r²SCAN+rVV10", "program": "dft", "energy_above_hull_meV_per_atom": 68, "magnetic_order": "none"}, "notes_on_the_results": {"notes": ["By Löwdin's projections, Br1's p orbital along the axis of Vzz holds 1.76 electrons, and the two across it 1.93 each on average; Br2's p orbital along the axis of Vzz holds 1.80 electrons, and the two across it 1.91 each on average. These counts move charge from anions to cations, so they compare only between sites with like neighbours, and to about 0.03 electron. In our tests an imbalance of under 0.2 electron followed the gradient poorly."]}, "run_times": {"this_property": ["r²SCAN+rVV10 single point with electric field gradients (11 atoms, 120 k-points): 14 s on 16 vCPUs (Intel Xeon).", "r²SCAN+rVV10 single point (11 atoms, 120 k-points): 17 s on 16 vCPUs (Intel Xeon).", "Together these used 8.3 vCPU-minutes."]}}